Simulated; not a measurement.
{"material": "HfO2 with La on 6.25% of the cation sites and compensating vacancies on 1.56% of the O sites, with the dopants filling adjacent cation planes in turn, normal to the polar phase's c axis, stress-free", "series": ["HfO2 with 2 La on cation sites and 1 anion vacancy, in a cell of 32 formula units, stress-free: the dopants' arrangement changes", "HfO2 with 2 X on cation sites and 1 anion vacancy, in a cell of 32 formula units, with the dopants filling adjacent cation planes in turn, normal to the polar phase's c axis, stress-free: the element X changes", "HfO2 with 2n La on cation sites and n anion vacancies, in a cell of 32 formula units, with the dopants filling adjacent cation planes in turn, normal to the polar phase's c axis, stress-free: the number n changes"], "method": "Plane-wave PAW DFT in our DFT code, with static nuclei, in a neutral periodic cell of 32 formula units, Hf30La2O63. Structures were searched with the learned potential PET-MAD, which also proposed the steps, and relaxed on r²SCAN+rVV10's forces at the k-point (¼, ¼, ¼). Values in r²SCAN, PBEsol and LDA are each relaxed again in that functional, on its own lattice, and HSE06's are single points on the r²SCAN+rVV10 structures. Energies, gaps and charges are taken on four k-points that include Γ, after a search for lower electronic states, which also tries spin in the main method, and in the others if the gap is narrow. A gap is between the last filled and the first empty level there, a defect's included. The smooth cutoff is centred at 570 eV, or 510 eV in HSE06. The cell's edges are free and its angles held. The polar phase's long axis is a, its polar and spacer layers alternate along b, and its polar axis is c. Space groups are those of the pure oxides. The starting state was tested for a plateau by relaxing its atoms further, towards 0.001 eV/Å, and then its cell if they moved, and any fall of over 0.5 meV per formula unit was kept. The reversed states and any minimum on a route weren't tested so. Coordinations are Hoppe's effective ones, with their weighted bond lengths. The dopants' and vacancies' sites aren't searched again in the reversed state, so it can differ in energy. Uniform reversal is a climbing elastic band on which the rows of anions along c are held in step, as is the ions' net shift along a and b. The atoms are otherwise free. A barrier is its top over the starting state. That top wasn't tested for a second unstable direction, so a lower way may lie beside it. The polarisation is half the charge that a reversal moves along c, by Berry phases. Those phases, and the images' and the reversed state's energies, are at (¼, ¼, ¼). The steepest slope is the field along c at which the band's own path would run downhill throughout. Nothing is relaxed in a field, so it only estimates the intrinsic coercive field. Real films switch by nuclei and moving walls, at lower fields. The free path holds no atoms, and its barrier depends on the cell's size. It was searched with PET-MAD, on which its way between the saddles rests. The other methods have only the saddle that is highest in the main one.", "known_errors": ["The checks against measurements give mean differences, for r²SCAN+rVV10 unless another method is named. Our marks were set beforehand. A value's is in brackets, and changes between compositions or stresses have to be within 50% of their size, with 80% going the right way.", "The polarisation by the tetragonal route, against spontaneous ones inferred from Y-doped HfO2 films: 12% off on 3 values (mark 20%). This met our marks.", "That polarisation, against √3 times the remanent one of (111) HfO2 films with Ce, Y or Zr: 2.1 times as large on 5 values (mark 20%); the changes are 46% off; 2 of 2 go the right way. This missed our marks. A remanent value counts only the part of a film that is polar and switches.", "The steepest slope of a uniform reversal's energy against its polarisation, on the route where it's least, against the coercive fields along c of (111) HfO2 films with Ce, Y or Zr: 7.7 times as large on 5 values (mark 50%). This missed our marks. Films switch by nuclei and moving walls.", "Barriers have no measured values. Other dopants weren't checked, nor the effects of vacancies or strain.", "VASP's r²SCAN+rVV10 differs by 4% on 22 barriers (of 74 meV per formula unit on average).", "In undoped crystals, on 24 barriers (of 106 meV per formula unit on average), the differences from the RPA are 5% for r²SCAN+rVV10, 7% for r²SCAN, 5% for PBEsol, 9% for LDA and 12% for HSE06.", "The free path is searched twice, the second time harder, and the lower sound one is kept. ", "Our DFT code warns that the Berry phases' mesh is coarse, but 2×2×4 k-points changed 15 polarisations by 0.3% at most.", "Another quasi-random arrangement of the dopants changed 48 uniform barriers by 11% on average, and 37 meV per formula unit at most."], "starting_state": {"r²SCAN+rVV10": {"a_b_c_A": [5.253, 5.052, 5.075], "volume_per_cation_site_A3": 33.67, "by_element": {"La": {"bond_A": 2.354, "bader_charge_e": 2.1}, "Hf": {"bond_A": 2.133, "bader_charge_e": 2.73}, "O": {"coordination": 3.4, "bond_A": 2.137, "bader_charge_e": -1.36}}, "mean_anion_shifts_from_fluorite_A": {"tetragonal_along_a": 0.345, "polar_along_c": 0.293, "antipolar_along_c": 0.294}}, "gap_eV": {"r²SCAN+rVV10": 3.69, "HSE06": 4.76}}, "uniform_reversal": {"by the tetragonal structure": {"motion": "The threefold oxygens go back through their fluorite sites, and the same layers end polar.", "barrier_meV_per_formula_unit": {"r²SCAN+rVV10": 74.9, "r²SCAN": 67.7, "PBEsol": 67.2, "LDA": 67.9, "HSE06": 61.5}, "polarisation_uC_per_cm2": {"r²SCAN+rVV10": 50.7, "r²SCAN": 48.5, "PBEsol": 50.5, "LDA": 53.0}, "steepest_slope_as_a_field_there_and_back_MV_per_cm": {"r²SCAN+rVV10": [20.8, 9.1], "r²SCAN": [19.2, 8.5], "PBEsol": [20.9, 8.4], "LDA": [7.6]}, "reversed_state's_energy_meV_per_formula_unit": {"r²SCAN+rVV10": 45.1, "r²SCAN": 41.3, "PBEsol": 38.6, "LDA": 43.2}, "r²SCAN+rVV10": {"tetragonal_minimum": "a distorted one, in which only 30% of the Hf and Zr that could have eight bonds keep them", "anions'_mean_travel_against_the_cations_A": 0.558, "effective_charge_of_an_anion_over_that_travel_e": -1.94, "images": {"charge_switched_uC_per_cm2": [0.0, 5.2, 11.2, 17.7, 24.9, 37.7, 51.1, 57.4, 66.1, 75.5, 84.7, 93.7, 101.4], "energy_meV_per_formula_unit": [0.0, 14.4, 40.5, 61.3, 68.7, 54.9, 37.4, 48.1, 67.8, 74.9, 68.8, 54.9, 45.1], "largest_force_left_eV_per_A": 0.05}}, "top": {"r²SCAN+rVV10": {"a_b_c_A": [5.252, 5.085, 5.109], "volume_per_cation_site_A3": 34.11, "by_element": {"La": {"coordination": 6.8, "bond_A": 2.378, "bader_charge_e": 2.13}, "Hf": {"coordination": 6.2, "bond_A": 2.119, "bader_charge_e": 2.73}, "O": {"coordination": 3.2, "bond_A": 2.129, "bader_charge_e": -1.37}}, "mean_anion_shifts_from_fluorite_A": {"tetragonal_along_a": 0.306, "polar_along_c": -0.117, "antipolar_along_c": -0.106}}, "gap_eV": {"r²SCAN+rVV10": 4.26, "HSE06": 5.39}}}, "with the layers changing roles": {"motion": "The spacer layers turn polar as the polar ones turn into spacers. Halfway is the Pbcn structure, or the tetragonal one where the antipolar shift vanishes.", "barrier_meV_per_formula_unit": {"r²SCAN+rVV10": 84.3, "r²SCAN": 57.0, "PBEsol": 81.4, "HSE06": 43.4}, "HSE06_along_the_band": {"about": "The r²SCAN+rVV10 top is image 8, where the start is 0. HSE06 was run on each inner image whose r²SCAN+rVV10 energy over the start is positive and exceeds 80% of HSE06's at that top, and its highest counts as its top. Its own path wasn't relaxed.", "energy_by_image_meV_per_formula_unit": {"2": 26.4, "3": 36.9, "4": 30.5, "5": 17.4, "6": 8.9, "7": 22.1, "8": 40.4, "9": 43.4, "10": 32.5}}, "another_way": "In r²SCAN+rVV10 this band keeps an antipolar shift halfway, as the Pbcn structure does. A second band to the same state, begun by the tetragonal structure, has a barrier of 84.8 meV per formula unit.", "polarisation_uC_per_cm2": {"r²SCAN+rVV10": 49.4, "r²SCAN": 47.3, "PBEsol": 49.4, "LDA": 51.8}, "steepest_slope_as_a_field_there_and_back_MV_per_cm": {"r²SCAN+rVV10": [14.9, 14.3], "r²SCAN": [12.6, 11.0], "PBEsol": [14.3, 13.7]}, "reversed_state's_energy_meV_per_formula_unit": {"r²SCAN+rVV10": 14.3, "r²SCAN": 11.8, "PBEsol": 13.4, "LDA": 16.2}, "no_field": "In LDA the band takes another way, or is too irregular for one.", "antipolar_shift_near_halfway_A": {"r²SCAN+rVV10": 0.35, "r²SCAN": 0.4, "PBEsol": 0.38, "LDA": 0.04}, "r²SCAN+rVV10": {"anions'_mean_travel_against_the_cations_A": 0.544, "effective_charge_of_an_anion_over_that_travel_e": -1.94, "images": {"charge_switched_uC_per_cm2": [0.0, 9.5, 20.1, 30.5, 40.0, 46.4, 50.6, 55.3, 63.8, 71.5, 80.2, 89.9, 98.9], "energy_meV_per_formula_unit": [0.0, 14.5, 46.8, 70.5, 77.3, 74.1, 71.9, 77.4, 84.3, 77.2, 55.9, 27.5, 14.3], "largest_force_left_eV_per_A": 0.03}}, "top": {"r²SCAN+rVV10": {"a_b_c_A": [5.512, 5.036, 5.153], "volume_per_cation_site_A3": 35.76, "by_element": {"La": {"coordination": 5.7, "bond_A": 2.359, "bader_charge_e": 2.13}, "Hf": {"coordination": 5.8, "bond_A": 2.086, "bader_charge_e": 2.73}, "O": {"coordination": 2.9, "bond_A": 2.094, "bader_charge_e": -1.37}}, "mean_anion_shifts_from_fluorite_A": {"tetragonal_along_a": 0.463, "polar_along_c": -0.065, "antipolar_along_c": 0.315}}, "gap_eV": {"r²SCAN+rVV10": 3.99, "HSE06": 5.1}}}, "across the cation planes": {"motion": "The threefold oxygens go on through a plane of cations, by the Pbcm structure. That moves charge the opposite way to the other two routes.", "barrier_meV_per_formula_unit": {"r²SCAN+rVV10": 142.1, "r²SCAN": 151.9, "PBEsol": 144.7, "LDA": 144.4, "HSE06": 167.5}, "polarisation_uC_per_cm2": {"r²SCAN+rVV10": 63.5, "r²SCAN": 65.1, "PBEsol": 64.0, "LDA": 63.6}, "steepest_slope_as_a_field_there_and_back_MV_per_cm": {"r²SCAN+rVV10": [16.3, 16.3], "r²SCAN": [16.9, 16.9], "PBEsol": [16.6, 16.6], "LDA": [17.1, 17.1]}, "reversed_state's_energy_meV_per_formula_unit": {"r²SCAN+rVV10": -0.1, "r²SCAN": -0.1, "PBEsol": -0.1, "LDA": -0.2}, "r²SCAN+rVV10": {"anions'_mean_travel_against_the_cations_A": 0.662, "effective_charge_of_an_anion_over_that_travel_e": -2.05, "images": {"charge_switched_uC_per_cm2": [0.0, 7.9, 19.0, 32.4, 47.5, 63.4, 79.4, 94.4, 107.9, 118.9, 126.9], "energy_meV_per_formula_unit": [0.0, 9.6, 41.4, 86.7, 126.2, 141.9, 126.2, 86.7, 41.5, 9.7, -0.1], "largest_force_left_eV_per_A": 0.04}}, "top": {"r²SCAN+rVV10": {"a_b_c_A": [5.277, 5.0, 5.015], "volume_per_cation_site_A3": 33.09, "by_element": {"La": {"coordination": 6.3, "bond_A": 2.392, "bader_charge_e": 2.11}, "Hf": {"coordination": 6.1, "bond_A": 2.111, "bader_charge_e": 2.71}, "O": {"coordination": 3.0, "bond_A": 2.107, "bader_charge_e": -1.36}}, "mean_anion_shifts_from_fluorite_A": {"tetragonal_along_a": 0.353, "polar_along_c": 0.617, "antipolar_along_c": 0.617}}, "gap_eV": {"r²SCAN+rVV10": 3.73, "HSE06": 4.74}}}}, "easiest_uniform_route": {"r²SCAN+rVV10": "by the tetragonal structure", "r²SCAN": "with the layers changing roles", "PBEsol": "by the tetragonal structure", "HSE06": "with the layers changing roles"}, "lowest_free_path_found": {"search": "PET-MAD relaxed 14 paths, towards 3 reversed states. The one that was kept, by its r²SCAN+rVV10 top, began as the route by the tetragonal structure, taken as a moving front. It has 3 high summits in PET-MAD, of which r²SCAN+rVV10 refined 1.", "barrier_meV_per_formula_unit": {"r²SCAN+rVV10": 50.5, "r²SCAN": 45.5, "PBEsol": 43.7, "LDA": 48.5, "HSE06": 39.7}, "r²SCAN+rVV10": {"barrier_eV_per_cell": 1.62, "barrier_over_the_lowest_uniform_one": 0.67, "rows_of_oxygen_at_the_top": {"under a fifth of the way": 0, "on their way": 1, "over four fifths of the way": 7}}, "top": {"r²SCAN+rVV10": {"a_b_c_A": [5.258, 5.07, 5.106], "volume_per_cation_site_A3": 34.03, "by_element": {"La": {"coordination": 6.6, "bond_A": 2.358, "bader_charge_e": 2.12}, "Hf": {"coordination": 6.6, "bond_A": 2.129, "bader_charge_e": 2.73}, "O": {"coordination": 3.3, "bond_A": 2.136, "bader_charge_e": -1.37}}, "mean_anion_shifts_from_fluorite_A": {"tetragonal_along_a": 0.33, "polar_along_c": -0.228, "antipolar_along_c": -0.219}}, "gap_eV": {"r²SCAN+rVV10": 3.83, "HSE06": 4.95}}}, "changes": {"from": "HfO2 with La on 6.25% of the cation sites and compensating vacancies on 1.56% of the O sites, stress-free", "the barrier to uniform reversal by the tetragonal structure, in meV per formula unit": {"r²SCAN+rVV10": 3.5, "r²SCAN": -0.5, "PBEsol": 4.2, "LDA": 4.2, "HSE06": -0.6, "methods_agree_on_the_sign": "too close to tell"}, "the barrier to uniform reversal with the layers changing roles, in meV per formula unit": {"r²SCAN": -2.6, "HSE06": -5.4, "methods_agree_on_the_sign": "no among these, but there is no value in LDA", "note": "The other case's record lists a doubt on this."}, "the barrier to uniform reversal across the cation planes, in meV per formula unit": {"r²SCAN+rVV10": -11.3, "r²SCAN": -12.5, "PBEsol": -8.5, "LDA": -6.4, "HSE06": -12.1, "methods_agree_on_the_sign": "yes"}, "the barrier on the lowest free path found, in meV per formula unit": {"PBEsol": -1.0, "methods_agree_on_the_sign": "no", "note": "The two paths lead to different reversed states, by different routes, which the methods can rank differently."}, "the polarisation that reverses by the tetragonal structure, in μC/cm²": {"r²SCAN+rVV10": 2.9, "r²SCAN": 2.5, "PBEsol": 2.5, "LDA": 2.8, "methods_agree_on_the_sign": "yes"}, "the polarisation that reverses across the cation planes, in μC/cm²": {"r²SCAN+rVV10": -2.7, "r²SCAN": -2.6, "PBEsol": -2.5, "LDA": -2.6, "methods_agree_on_the_sign": "yes"}}, "r²SCAN+rVV10_structure_at_the_top_by_the_tetragonal_structure": {"cell_A": [[10.505, 0.0, 0.0], [0.0, 10.169, 0.0], [0.0, 0.0, 10.218]], "fractional_positions": {"La": "0.9975 0.9973 0.0296; 0.7441 0.7454 0.0419", "Hf": "0.9945 0.0111 0.5429; 0.0177 0.2434 0.2704; 0.0232 0.2585 0.7663; 0.9965 0.5062 0.0252; 0.9889 0.5004 0.5124; 0.9943 0.7542 0.2932; 0.0241 0.7316 0.7577; 0.2537 0.9981 0.2782; 0.2522 0.9997 0.7793; 0.2429 0.2476 0.0184; 0.2466 0.2509 0.5204; 0.2593 0.5092 0.2765; 0.2738 0.5143 0.7778; 0.2397 0.7397 0.0312; 0.2549 0.7599 0.5261; 0.4846 0.0005 0.0231; 0.4916 0.0111 0.5261; 0.4995 0.2446 0.2689; 0.5087 0.2530 0.7770; 0.4881 0.5084 0.0363; 0.4912 0.5016 0.5221; 0.5093 0.7459 0.2889; 0.5223 0.7452 0.7817; 0.7507 0.0178 0.2849; 0.7403 0.0129 0.7673; 0.7362 0.2395 0.0280; 0.7412 0.2578 0.5255; 0.7625 0.4939 0.2711; 0.7662 0.5036 0.7804; 0.7499 0.7539 0.5284", "O": "0.1491 0.1181 0.1545; 0.0982 0.1115 0.4002; 0.1530 0.1207 0.6444; 0.1110 0.1288 0.8891; 0.0755 0.3408 0.1020; 0.1670 0.3552 0.3586; 0.0855 0.3558 0.6038; 0.1798 0.3616 0.8567; 0.1517 0.5888 0.1320; 0.1029 0.6118 0.3914; 0.1575 0.6252 0.6463; 0.1212 0.6135 0.8923; 0.0944 0.8287 0.1409; 0.1588 0.8597 0.3811; 0.1054 0.8689 0.6322; 0.1447 0.8643 0.8830; 0.3929 0.1442 0.1321; 0.3500 0.1373 0.3840; 0.4014 0.1558 0.6298; 0.3518 0.1401 0.8825; 0.3329 0.3962 0.1215; 0.4134 0.3939 0.3715; 0.3311 0.4050 0.6165; 0.4234 0.4002 0.8756; 0.3881 0.6447 0.1535; 0.3547 0.6365 0.4004; 0.4090 0.6431 0.6488; 0.3678 0.6419 0.9023; 0.3251 0.9015 0.1224; 0.4057 0.8888 0.3882; 0.3455 0.9030 0.6304; 0.4057 0.8911 0.8758; 0.6367 0.1101 0.1496; 0.5987 0.1254 0.3970; 0.6423 0.1322 0.6458; 0.5942 0.1213 0.8993; 0.5838 0.3547 0.1255; 0.6567 0.3711 0.3858; 0.5889 0.3780 0.6370; 0.6771 0.3519 0.8723; 0.6263 0.6035 0.1749; 0.6023 0.6361 0.4272; 0.6660 0.6397 0.6701; 0.6094 0.6060 0.9040; 0.5686 0.8618 0.1330; 0.6622 0.8647 0.3742; 0.6028 0.8794 0.6251; 0.6565 0.8713 0.8737; 0.8761 0.1524 0.1678; 0.8480 0.1208 0.4223; 0.8964 0.1376 0.6634; 0.8370 0.1080 0.9102; 0.8270 0.4031 0.1075; 0.9093 0.3782 0.3721; 0.8368 0.3961 0.6238; 0.9263 0.3942 0.8674; 0.9064 0.6204 0.1682; 0.8463 0.6230 0.4042; 0.9083 0.6298 0.6405; 0.8801 0.6420 0.8930; 0.8569 0.8865 0.1840; 0.9068 0.8668 0.4356; 0.8644 0.8795 0.6906"}}, "notes_on_the_results": {"doubts": ["In LDA the band with the layers changing roles settled on another way than in r²SCAN+rVV10, so its top (76.4 meV per formula unit) isn't counted as this route's barrier."]}, "run_times": ["tighter r²SCAN+rVV10 relaxations of the phases in our DFT code, 5 runs (95 atoms): 81 to 250 s each on 8 vCPUs (AMD EPYC, Intel Xeon).", "one route's r²SCAN+rVV10 relaxations and elastic bands in our DFT code, with starts and steps from PET-MAD, 5 runs (95 atoms): 856 to 3,604 s each on 8 vCPUs (AMD EPYC, Intel Xeon).", "a search for paths with PET-MAD, and its r²SCAN+rVV10 saddles in our DFT code, 2 runs (95 atoms): 1,198 to 1,889 s each on 16 vCPUs (AMD EPYC, Intel Xeon).", "r²SCAN+rVV10 single points in our DFT code, with a search for lower electronic states and Bader charges (95 atoms): 2,260 s on 8 vCPUs (AMD EPYC).", "the phases, bands and saddle relaxed again in r²SCAN, in our DFT code, with steps from PET-MAD (95 atoms): 2,103 s on 8 vCPUs (Intel Xeon).", "tighter r²SCAN relaxations of the phases in our DFT code (95 atoms): 528 s on 8 vCPUs (AMD EPYC).", "r²SCAN single points in our DFT code, with a search for lower electronic states (95 atoms): 1,233 s on 8 vCPUs (AMD EPYC 9755).", "the phases, bands and saddle relaxed again in PBEsol, in our DFT code, with steps from PET-MAD (95 atoms): 4,535 s on 8 vCPUs (Intel Xeon).", "tighter PBEsol relaxations of the phases in our DFT code (95 atoms): 335 s on 8 vCPUs (AMD EPYC).", "PBEsol single points in our DFT code, with a search for lower electronic states (95 atoms): 532 s on 8 vCPUs (Intel Xeon).", "the phases, bands and saddle relaxed again in LDA, in our DFT code, with steps from PET-MAD (95 atoms): 4,345 s on 8 vCPUs (Intel Xeon).", "tighter LDA relaxations of the phases in our DFT code (95 atoms): 244 s on 8 vCPUs (AMD EPYC).", "LDA single points in our DFT code, with a search for lower electronic states (95 atoms): 235 s on 8 vCPUs (AMD EPYC).", "HSE06 single points in our DFT code, with a search for lower electronic states, 3 runs (95 atoms): 14 to 88 s each on one H100.", "r²SCAN+rVV10 single points in our DFT code, with a search for lower electronic states and Berry phases (95 atoms): 3,488 s on 8 vCPUs (Intel Xeon).", "r²SCAN single points in our DFT code, with a search for lower electronic states and Berry phases (95 atoms): 7,898 s on 8 vCPUs (Intel Xeon).", "PBEsol single points in our DFT code, with a search for lower electronic states and Berry phases (95 atoms): 619 s on 8 vCPUs (AMD EPYC).", "LDA single points in our DFT code, with a search for lower electronic states and Berry phases (95 atoms): 1,028 s on 8 vCPUs (Intel Xeon).", "r²SCAN+rVV10 single points in our DFT code, with a search for lower electronic states (95 atoms): 411 s on 8 vCPUs (Intel Xeon)."]}